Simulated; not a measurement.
{"series": "Competing phases: rutile TiO₂ with 2 La for Ti in 16 formula units, made neutral, in the lowest arrangement found, stress-free", "what_changes": "what makes it neutral", "about": "These values are gathered from the members' own records, and the series may have further members that aren't given here. A pair of members is compared in the methods that have both. The methods disagree on it if two put it in opposite orders, each by more than any stated margin, and it's otherwise too close to tell if one is within that margin. Signs are counted likewise. A percentage is null where the mean size is within the margin. Agreement between methods doesn't show that they're right.", "quantities": [{"quantity": "the anatase phase's energy over the rutile one's, in meV per formula unit", "methods_and_checks": ["DFT in VASP at 0 K, in small ordered cells, from structures that the learned potential PET-MAD proposed. Each functional has its own relaxations, but for HSE06, which is on the r²SCAN+rVV10 structures. Of the checks against measurements that bear on such cells, r²SCAN+rVV10 passed none and missed 1, as the members' records say. A doped cell is one arrangement in one shape of cell, either of which can decide the sign of a change. Every method here puts undoped anatase, brookite and α-PbO₂-type TiO₂ below rutile, though all three are measured to lie above it."], "members": [{"member": "1 O vacancy", "note": "As the cell repeats, its added La atoms form endless rows of sites under 4.7 Å apart, with the arrangement that is lowest in PBEsol. The rutile cell ends in another form in PBEsol than in r²SCAN+rVV10 and the LDA, so their values are for different structures, in which some distances differ by about 1.1 Å or more, even at one volume. The rutile cell is partly rebuilt, since in r²SCAN+rVV10 and the LDA its framework has 5 bonds that the ideal phase lacks. The rutile cell is partly rebuilt, since in PBEsol its framework has 2 bonds that the ideal phase lacks. The anatase cell is partly rebuilt, since its framework has 5 bonds that the ideal phase lacks. HSE06's energy for the rutile cell isn't for the form that r²SCAN+rVV10 kept, but for another of that functional's relaxed forms, which HSE06 puts 19 meV per formula unit lower.", "r²SCAN+rVV10": -26.9, "PBEsol": -64.1, "LDA": -55.5, "HSE06": -79.9}, {"member": "1 W for Ti", "note": "As the cell repeats, its added La and W atoms form endless rows of sites under 4.7 Å apart, with the arrangement that is lowest in r²SCAN+rVV10 and the LDA. The rutile cell ends in another form in PBEsol than in r²SCAN+rVV10 and the LDA, so their values are for different structures, in which some distances differ by about 1.4 Å or more, even at one volume. The rutile cell is partly rebuilt, since in r²SCAN+rVV10, PBEsol and the LDA its framework has 2 bonds that the ideal phase lacks. The anatase cell ends in another form in PBEsol than in r²SCAN+rVV10 and the LDA, so their values are for different structures, in which some distances differ by about 2.7 Å or more, even at one volume. The anatase cell is partly rebuilt, since in r²SCAN+rVV10 and the LDA its framework has 4 bonds that the ideal phase lacks. HSE06's energy for the rutile cell isn't for the form that r²SCAN+rVV10 kept, but for another of that functional's relaxed forms, which HSE06 puts 15 meV per formula unit lower. HSE06's energy for the anatase cell isn't for the form that r²SCAN+rVV10 kept, but for another of that functional's relaxed forms, which HSE06 puts 20 meV per formula unit lower.", "r²SCAN+rVV10": -13.8, "PBEsol": -52.2, "LDA": -36.5, "HSE06": -83.1}], "agreement": {"margin": 1.5, "all methods": {"on_each_member's_sign": {"agree": 2, "disagree": 0}, "on_each_pair's_order": {"agree": 0, "disagree": 1}}, "PBEsol against r²SCAN+rVV10": {"on_each_member's_sign": {"agree": 2, "disagree": 0}, "on_each_pair's_order": {"agree": 1, "disagree": 0}, "mean_difference": -37.8, "mean_absolute_difference_as_percent_of_the_mean_size": 185.7, "mean_absolute_difference_in_changes_between_members_as_percent_of_their_mean_size": 9.2}, "LDA against r²SCAN+rVV10": {"on_each_member's_sign": {"agree": 2, "disagree": 0}, "on_each_pair's_order": {"agree": 1, "disagree": 0}, "mean_difference": -25.6, "mean_absolute_difference_as_percent_of_the_mean_size": 126.0, "mean_absolute_difference_in_changes_between_members_as_percent_of_their_mean_size": 45.0}, "HSE06 against r²SCAN+rVV10": {"on_each_member's_sign": {"agree": 2, "disagree": 0}, "on_each_pair's_order": {"agree": 0, "disagree": 1}, "mean_difference": -61.2, "mean_absolute_difference_as_percent_of_the_mean_size": 300.5, "mean_absolute_difference_in_changes_between_members_as_percent_of_their_mean_size": 124.4}}}, {"quantity": "the α-PbO₂-type phase's energy over the rutile one's, in meV per formula unit", "methods_and_checks": ["DFT in VASP at 0 K, in small ordered cells, from structures that the learned potential PET-MAD proposed. Each functional has its own relaxations, but for HSE06, which is on the r²SCAN+rVV10 structures. Of the checks against measurements that bear on such cells, r²SCAN+rVV10 passed none and missed 1, as the members' records say. A doped cell is one arrangement in one shape of cell, either of which can decide the sign of a change. Every method here puts undoped anatase, brookite and α-PbO₂-type TiO₂ below rutile, though all three are measured to lie above it."], "members": [{"member": "1 O vacancy", "note": "As the cell repeats, its added La atoms form endless rows of sites under 4.7 Å apart, with the arrangement that is lowest in PBEsol. The rutile cell ends in another form in PBEsol than in r²SCAN+rVV10 and the LDA, so their values are for different structures, in which some distances differ by about 1.1 Å or more, even at one volume. The rutile cell is partly rebuilt, since in r²SCAN+rVV10 and the LDA its framework has 5 bonds that the ideal phase lacks. The rutile cell is partly rebuilt, since in PBEsol its framework has 2 bonds that the ideal phase lacks. The α-PbO₂-type cell may be better seen as another phase, since in r²SCAN+rVV10 1 of its Ti's octahedra has twisted into a trigonal prism. The α-PbO₂-type cell is partly rebuilt, since its framework has 8 bonds that the ideal phase lacks. HSE06's energy for the rutile cell isn't for the form that r²SCAN+rVV10 kept, but for another of that functional's relaxed forms, which HSE06 puts 19 meV per formula unit lower.", "r²SCAN+rVV10": -132.4, "PBEsol": -112.9, "LDA": -136.1, "HSE06": -103.1}, {"member": "1 W for Ti", "note": "As the cell repeats, its added La and W atoms form endless rows of sites under 4.7 Å apart, with the arrangement that is lowest in r²SCAN+rVV10 and the LDA. The rutile cell ends in another form in PBEsol than in r²SCAN+rVV10 and the LDA, so their values are for different structures, in which some distances differ by about 1.4 Å or more, even at one volume. The rutile cell is partly rebuilt, since in r²SCAN+rVV10, PBEsol and the LDA its framework has 2 bonds that the ideal phase lacks. The α-PbO₂-type cell is partly rebuilt, since its framework has 5 bonds that the ideal phase lacks. HSE06's energy for the rutile cell isn't for the form that r²SCAN+rVV10 kept, but for another of that functional's relaxed forms, which HSE06 puts 15 meV per formula unit lower.", "r²SCAN+rVV10": -112.2, "PBEsol": -92.1, "LDA": -111.2, "HSE06": -83.7}], "agreement": {"margin": 1.5, "all methods": {"on_each_member's_sign": {"agree": 2, "disagree": 0}, "on_each_pair's_order": {"agree": 1, "disagree": 0}}, "PBEsol against r²SCAN+rVV10": {"on_each_member's_sign": {"agree": 2, "disagree": 0}, "on_each_pair's_order": {"agree": 1, "disagree": 0}, "mean_difference": 19.8, "mean_absolute_difference_as_percent_of_the_mean_size": 16.2, "mean_absolute_difference_in_changes_between_members_as_percent_of_their_mean_size": 3.0}, "LDA against r²SCAN+rVV10": {"on_each_member's_sign": {"agree": 2, "disagree": 0}, "on_each_pair's_order": {"agree": 1, "disagree": 0}, "mean_difference": -1.35, "mean_absolute_difference_as_percent_of_the_mean_size": 1.9, "mean_absolute_difference_in_changes_between_members_as_percent_of_their_mean_size": 23.3}, "HSE06 against r²SCAN+rVV10": {"on_each_member's_sign": {"agree": 2, "disagree": 0}, "on_each_pair's_order": {"agree": 1, "disagree": 0}, "mean_difference": 28.9, "mean_absolute_difference_as_percent_of_the_mean_size": 23.6, "mean_absolute_difference_in_changes_between_members_as_percent_of_their_mean_size": 4.0}}}]}